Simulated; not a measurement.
{"formula": "AgCuIn2Sn2S8", "space_group": "Imm2", "property": "Seebeck coefficient against doping and temperature", "of": {"carriers": "holes"}, "method": {"name": "Boltzmann equation at a constant relaxation time, on r²SCAN's bands with spin–orbit coupling", "program": "The DFT code and BoltzTraP2 26.3.1", "known_error": "In our tests on 18 doped crystals with gaps under 1 eV in r²SCAN, it missed 76 measured coefficients by 24 μV/K in the median, and nine in ten by under 100."}, "notes": ["BoltzTraP2 interpolated the bands from 402 k-points that symmetry leaves distinct, and misses further points near the edges by about 1 meV.", "Each mass is that of one parabolic band with as many holes and the same conductivity or Seebeck coefficient. Those are of the holes alone, and count the undoped crystal's own among them.", "The values without an axis are for grains of all orientations side by side.", "While one sign of carrier conducts, the coefficient depends on how the relaxation time changes with energy, and not on its length. The second set of values has scattering in proportion to the density of states, which in doped crystals missed measurements by more, nearly always falling short, and sometimes had the wrong sign.", "Doping only moves the Fermi level in the static crystal's bands, which is crude at 10²¹ per cm³. Phonon drag and polarons are left out, and whether the crystal can be so doped or so heated isn't calculated.", "The remaining notes are on the crystal's structure and ground state.", "r²SCAN puts Cu's and Ag's filled d levels too high, so such a compound's gap is typically 0.6 to 1.1 eV too narrow, and can close."], "caution": "Some of these results are doubtful; see the notes after them.", "structure": {"cell": {"a": 7.56, "b": 7.547, "c": 10.67}, "sites": [["Ag", "2a", 0, 0, 0], ["Cu", "2b", 0, 0.5, 0.2332], ["In", "4d", 0, 0.2488, 0.6172], ["Sn", "4c", 0.25, 0, 0.3679], ["S", "4c", 0.2437, 0, 0.6101], ["S", "4c", 0.267, 0, 0.1305], ["S", "4d", 0, 0.2427, 0.3669], ["S", "4d", 0, 0.2672, 0.8636]], "relaxed_in": "r²SCAN", "starting_structure": "a calculated one from the Materials Project"}, "values": {"net_doping_per_cm3": [1e+18, 1e+19, 1e+20, 1e+21], "seebeck_coefficient_microvolt_per_K": {"300 K": [730, 532, 334, 140], "600 K": [709, 584, 386, 187], "900 K": [-273, 357, 411, 215]}, "seebeck_coefficient_with_scattering_by_density_of_states_microvolt_per_K": {"300 K": [667, 470, 278, 117], "600 K": [-574, 463, 371, 183], "900 K": [-358, -439, 188, 213]}, "seebeck_coefficient_by_axis_microvolt_per_K": {"a": {"300 K": [724, 525, 328, 136], "600 K": [725, 582, 384, 186], "900 K": [-233, 403, 412, 216]}, "b": {"300 K": [730, 532, 334, 140], "600 K": [693, 583, 385, 186], "900 K": [-281, 331, 408, 212]}, "c": {"300 K": [739, 541, 342, 146], "600 K": [707, 589, 391, 191], "900 K": [-300, 334, 413, 217]}}, "conductivity_over_relaxation_time_1e18_per_ohm_m_s": {"300 K": [0.017, 0.17, 1.7, 15], "600 K": [0.012, 0.12, 1.2, 11], "900 K": [0.13, 0.12, 0.92, 8.5]}, "conductivity_over_relaxation_time_by_axis_1e18_per_ohm_m_s": {"a": {"300 K": [0.02, 0.2, 1.9, 16], "600 K": [0.014, 0.13, 1.3, 12], "900 K": [0.11, 0.13, 1.0, 9.3]}, "b": {"300 K": [0.018, 0.18, 1.7, 15], "600 K": [0.013, 0.12, 1.2, 11], "900 K": [0.14, 0.13, 0.93, 8.6]}, "c": {"300 K": [0.014, 0.14, 1.4, 13], "600 K": [0.011, 0.1, 1.0, 9.5], "900 K": [0.12, 0.11, 0.82, 7.6]}}, "undoped_seebeck_coefficient_microvolt_per_K": {"600 K": -455, "900 K": -331}, "undoped_seebeck_coefficient_with_scattering_by_density_of_states_microvolt_per_K": {"600 K": -537, "900 K": -338}, "undoped_seebeck_coefficient_by_axis_microvolt_per_K": {"a": {"600 K": -402, "900 K": -307}, "b": {"600 K": -474, "900 K": -331}, "c": {"600 K": -476, "900 K": -352}}, "undoped_conductivity_over_relaxation_time_1e18_per_ohm_m_s": {"600 K": 0.0082, "900 K": 0.15}, "undoped_conductivity_over_relaxation_time_by_axis_1e18_per_ohm_m_s": {"a": {"600 K": 0.0068, "900 K": 0.13}, "b": {"600 K": 0.01, "900 K": 0.17}, "c": {"600 K": 0.0077, "900 K": 0.15}}, "undoped_carriers_of_each_sign_per_cm3": {"600 K": 7.7e+16, "900 K": 1.9e+18}, "fermi_level_below_the_valence_band_top_eV": {"300 K": [-0.16, -0.1, -0.03, 0.04], "600 K": [-0.37, -0.25, -0.13, 0.0], "900 K": [-0.53, -0.42, -0.24, -0.05]}, "conductivity_mass_in_electron_masses": {"300 K": [1.6, 1.6, 1.7, 1.9], "600 K": [2.4, 2.4, 2.4, 2.6], "900 K": [3.1, 3.1, 3.1, 3.3]}, "seebeck_mass_in_electron_masses": {"300 K": [6.3, 6.2, 6.2, 5.6], "600 K": [4.7, 4.7, 4.7, 4.3], "900 K": [3.9, 3.9, 3.9, 3.6]}, "highest_power_factor_over_relaxation_time_1e10_W_per_m_K2_s": {"300 K": 31, "600 K": 37, "900 K": 39}, "doping_at_that_power_factor_per_cm3": {"300 K": 6e+20, "600 K": 9e+20, "900 K": 1e+21}, "seebeck_coefficient_at_that_power_factor_microvolt_per_K": {"300 K": 185, "600 K": 194, "900 K": 215}, "gap_of_these_bands_eV": 0.75}, "ground_state": {"method": "r²SCAN", "program": "dft", "energy_above_hull_meV_per_atom": 9, "magnetic_order": "none"}, "notes_on_the_results": {"notes": ["The undoped crystal's own electrons and holes change the coefficient by 10 μV/K or more up to 10¹⁸ per cm³ at 600 K and up to 10¹⁹ at 900 K, and the second set's often at heavier doping and lower temperature too. Those values, of which some even have their sign reversed, hang on the gap, and on giving electrons and holes the same relaxation time. r²SCAN usually makes a gap too narrow. HSE06 gives these bands a gap of 1.38 eV.", "The bands have a gap of 0.75 eV, against a gap of 0.76 eV without spin–orbit coupling.", "Within 0.3 eV of their top, the valence bands have maxima at a point near k = (0, 0.44, 0) (2 valleys), at a point near k = (0.47, 0, 0) (2 valleys, 0.01 eV lower), at a point near k = (0.24, 0.22, 0.46) (8 valleys, 0.01 eV lower), at the zone-boundary point k = (0.5, 0, 0.5) (2 valleys, 0.09 eV lower) and further off at other points. Here k is in the reciprocal axes of the conventional cell. Valleys with a barrier of under 15 meV between them count as one.", "The undoped values hang on the gap, and the coefficient above all on the assumption that electrons and holes have the same relaxation time. At 600 K they hold only for a perfect crystal, since a real one's defects can outnumber so few carriers. At 300 K the gap is too wide for the sums to give them.", "The highest power factor is sought among the dopings of 10¹⁷ to 10²¹ per cm³ that give the coefficient the carriers' own sign, and leave the Fermi level within 0.5 eV of the gap. At 900 K it is still rising at one of those limits."]}, "run_times": {"this_property": ["r²SCAN+SOC single point with band energies, 4 runs (14 atoms, 72 k-points): from 25 s (bands at 4 k-points) to 2.4 min (bands at 257 k-points) on 16 vCPUs (AMD EPYC), summing to 4.9 min.", "BoltzTraP2, band interpolation and Boltzmann transport (14 atoms, 30 bands, 402 irreducible k-points): 22 s on 4 vCPUs (AMD EPYC).", "BoltzTraP2, band interpolation and search for valleys (14 atoms, 30 bands, 402 irreducible k-points): 16 s on 4 vCPUs (AMD EPYC).", "Together these used 81 vCPU-minutes."]}}